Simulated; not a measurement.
{"formula": "KCuThS3", "space_group": "Cmcm", "property": "refractive index and optical absorption", "method": {"name": "r²SCAN by independent particles, moved to HSE06's gap, without excitons, local fields, phonons or spin–orbit coupling", "program": "dft", "known_error": "In our tests on 54 crystals with direct gaps over 1.2 eV, it missed the refractive index measured below the gap by 3% on average, while Abbe numbers were about a quarter too high, and absorption near the edge was often only half the measured."}, "notes": ["The onsets share the error of HSE06's gap. In our tests on 80 compounds of Cu or Ag, HSE06 missed the measured gap by 0.35 eV on average, and was usually too narrow.", "Coordinates of k are in the reciprocal axes of the conventional cell.", "The remaining notes are on the crystal's structure and ground state.", "r²SCAN puts Cu's and Ag's filled d levels too high, so such a compound's gap is typically 0.6 to 1.1 eV too narrow, and can close."], "structure": {"cell": {"a": 4.085, "b": 13.931, "c": 10.594}, "sites": [["K", "4c", 0, 0.256, 0.25], ["Cu", "4c", 0, 0.5314, 0.25], ["Th", "4a", 0, 0, 0], ["S", "4c", 0, 0.936, 0.25], ["S", "8f", 0, 0.3747, 0.5701]], "relaxed_in": "r²SCAN", "starting_structure": "a measured one from the Crystallography Open Database"}, "values": {"refractive_index_at_long_wavelengths": 2.29, "electronic_permittivity": 5.23, "refractive_index_at_589_nm": 2.41, "refractive_index_at_589_nm_by_polarisation": {"along a": 2.49, "along b": 2.23, "along c": 2.5}, "birefringence_at_long_wavelengths": 0.22, "birefringence_at_589_nm": 0.276, "abbe_number": 13, "onset_of_direct_absorption_at_1_per_μm_eV": 3.39, "onset_above_band_gap_eV": 0.4, "onset_of_direct_absorption_at_10_per_μm_eV": 3.87, "direct_absorption_at_589_nm_per_μm": 0, "efficiency_of_an_ideal_solar_cell_0.5_μm_thick_by_direct_absorption_percent": 1.9}, "measured": ["The measured optical gap is 2.95 eV, at an unstated temperature, by optical spectroscopy, taken here to be of the form with space group Cmcm (Selby et al., Inorganic Chemistry, 2005).", "A measured optical gap includes the effect of vibrations, which usually narrow it, by as much as 1 eV in the widest gaps. The exciton's binding lowers it too, and only some calculations include that. It can lie above a calculated one where the gap is indirect or forbidden, or where it is read from a Tauc plot, which depends on the kind of transition that is assumed."], "ground_state": {"method": "r²SCAN", "program": "dft", "energy_above_hull_meV_per_atom": 0, "magnetic_order": "none"}, "notes_on_the_results": {"notes": ["Every transition is moved up by 0.74 eV, which makes the least direct gap 3.03 eV, as in HSE06. The band gap in HSE06 is 2.99 eV, and without phonons nothing is absorbed between the two.", "The transition across r²SCAN's least direct gap, at the zone-boundary point k = (0, 1, 0), is forbidden or nearly so: its Kane energy 2|p|²/m is under 0.01 eV. The first transition at that point whose mean Kane energy is 1 eV or more lies 0.62 eV higher.", "Direct absorption that is under 1 per μm, but can still matter in a thick piece, begins at the least direct gap of 3.03 eV.", "Some polarisation reaches 1 per μm at 3.30 eV, and at 3.58 eV all of them do, a spread of 0.28 eV. By axis, it is first reached at 3.58 eV along a, 3.30 eV along b and 3.48 eV along c.", "Up to 10 eV, the mean ε₂, smoothed, has peaks of 7.1 at 4.4 eV, 6.4 at 6.8 eV, 6.3 at 8.2 eV and 6.3 at 9.2 eV.", "Sunlight (AM1.5G) offers 1.9 mA/cm² above the band gap of 2.99 eV, of which a film 500 nm thick on a mirror, with no reflection at its front, absorbs 0.8. With only the radiative loss of a perfect absorber with that gap, a film's efficiency would be 1.9%."]}, "run_times": {"this_property": ["HSE06 single point (12 atoms, 48 k-points): 21 s on 16 vCPUs (AMD EPYC).", "r²SCAN single point with independent-particle optics, 2 runs (12 atoms, 81 k-points): 16 s (1 k-point for the optics, 46 empty bands) and 6.2 min (80 empty bands) on 4 vCPUs (AMD EPYC).", "Together these used 31 vCPU-minutes."]}}